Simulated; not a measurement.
{"formula": "Cu2ZnO3", "space_group": "Pmmn", "property": "orbital make-up of the electronic states", "method": {"name": "r²SCAN+U (U = 3 eV on Cu), with Löwdin's projections of the states", "program": "our DFT code", "known_error": "In our tests on eleven compounds of Cr to Ni, VASP's U, which acts on other orbitals than our DFT code's, gave the d states 1 to 9 points more of the valence edge, in one made the lowest empty state another band's, and moved the d states' centre up by up to 0.4 eV and the anion's p down by up to 0.6 in the five where those were compared, while another choice of orbitals often changes a share by 10 to 60% of itself."}, "notes": ["Our DFT code projects the states on free atoms' orbitals, made orthogonal by Löwdin's method, and our own script averages over energy, so counts and shares are approximate.", "A shell's centre is the mean energy of the middle 80% of its filled states, over all its element's atoms, and its marks are the means around their 10% and 90% points. Its count includes its share of the bonds, so a formally empty shell has one too.", "What a shell has below the lowest energy that is counted, as in the 2s bands of N, O and F, is left out, so its count can be short.", "In our tests against measurement (in arXiv:1505.05245 and arXiv:2007.11150), r²SCAN put the d states of Zn and Cd 1.6 to 3.2 eV too high.", "Energies are from the valence-band top, and states are counted down to −12 eV, or −17 for Zn 3d. A shell may have gaps between its marks, so its centre is a mean and needn't be a level. Weight in a distant band can pull a mark far out, and the centre too.", "The U lowers the filled states of the shell that it acts on and raises the empty ones, so these figures depend on its size.", "The shares of the highest filled and the lowest empty state are means over any states that are degenerate with them. Those within 0.3 eV can differ, since a flatter band nearby can outweigh that state.", "The rest of the states lies in shells that aren't named, such as most elements' outer s, or in no orbital, as between the atoms. Most metals' empty p shells aren't projected on, so their neighbours' counts and shares take in part of that weight.", "The remaining notes are on the crystal's structure and ground state.", "In our tests on ten oxides and oxychlorides of divalent Cu, the gap in r²SCAN with a U missed measured ones by 0.4 eV on average, and was from 1.0 too narrow to 0.4 too wide.", "r²SCAN+U can choose the wrong magnetic order, or give one to a crystal that really has none."], "caution": "The crystal's structure or ground state is in some doubt; see the notes after the results.", "structure": {"origin_choice": 2, "cell": {"a": 3.928, "b": 9.493, "c": 3.275}, "sites": [["Cu", "4e", 0.25, 0.5853, 0.1854], ["Zn", "2a", 0.25, 0.25, 0.3192], ["O", "2b", 0.25, 0.75, 0.5326], ["O", "4e", 0.25, 0.0912, 0.8796]], "relaxed_in": "r²SCAN+U (U = 3 eV on Cu)", "starting_structure": "a calculated one from the Open Quantum Materials Database"}, "values": {"filled_shells": {"Cu 3d": {"electrons_per_atom": 9.2, "centre_eV": -3.54, "lower_mark_eV": -5.9, "upper_mark_eV": -1.7}, "Zn 3d": {"electrons_per_atom": 9.9, "centre_eV": -4.91, "lower_mark_eV": -6.0, "upper_mark_eV": -3.0}, "O 2p": {"electrons_per_atom": 5.2, "centre_eV": -3.33, "lower_mark_eV": -6.3, "upper_mark_eV": -0.8}}, "shares_within_0.3_eV_of_the_valence_band_top_percent": {"O 2p": 70, "Cu 3d": 23, "Zn 3d": 4, "the rest": 3}, "shares_within_0.3_eV_of_the_conduction_band_bottom_percent": {"Cu 3d": 61, "O 2p": 33, "the rest": 6}, "shares_of_the_highest_filled_state_percent": {"O 2p": 73, "Cu 3d": 19, "Zn 3d": 5, "the rest": 2}, "shares_of_the_lowest_empty_state_percent": {"Cu 3d": 66, "O 2p": 27, "the rest": 7}}, "ground_state": {"method": "r²SCAN+U", "program": "our DFT code", "energy_above_hull_meV_per_atom": 52, "magnetic_order": "antiferromagnetic"}, "notes_on_the_results": {"notes": ["The remaining notes are on the crystal's structure and ground state.", "The electrons with a U may settle in several states, and this is the lowest that a search found in this cell."]}, "run_times": {"this_property": ["Our DFT code, r²SCAN+U single point with density of states (24 atoms, 96 k-points, 816-point k-mesh for the density of states, spin-polarised): 71 s on 16 vCPUs (AMD EPYC)."]}}